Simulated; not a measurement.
{"property": "charge levels of a point defect", "host": "bulk 2H-WS₂", "formula": "WS2", "space_group": "P6_3/mmc", "defect": "O on a site of S", "symbol": "O_S", "method": "The defects' values and the gaps are calculated by DFT, and not measured. The main ones are the hybrid HSE06's, with r²SCAN's beside them where those were obtained. The program is the DFT code, a plane-wave PAW code, at 420 eV, with one mean-value k-point in each supercell. In every functional the cell is held at the measured lattice, and the host's sites and the distances between them are r²SCAN's. At each charge r²SCAN relaxed many starts in the small cell (sites, bonds made or broken, spins and random moves), and the best of those in the main cell. HSE06 then relaxed the best few at the charges that might be stable, with further starts where a carrier might settle on one atom. Charged cells have Kumagai and Oba's correction (Phys. Rev. B 89, 195205), by our own code, with the static permittivity. Band edges are the perfect crystal's in the same functional, a hybrid's from a coarse mesh plus r²SCAN's change to a fine one, and they aren't shifted to the measured gap. As a check of the size, r²SCAN's lowest structures were relaxed again in the large cell. There is no spin–orbit coupling, dispersion term or vibrational energy. Each run's spin is collinear and fixed. Open shells with no net spin were tried only on dangling bonds in a covalent crystal, or where some moments had turned over by themselves. Holes on separate anions were mostly tried only with parallel spins, so their net spin is undecided.", "known_error": "Against 60 measured levels of pairs, most of them in Si and none a deep one in an oxide, this method's HSE06 missed by 0.09 eV on average and by at most 0.42, so close levels or spins may be in the wrong order, and 14 of the 60 came out metastable or at or beyond a band's edge. Against 18 measured binding energies HSE06 missed by 0.21 eV on average and by at most 0.74, nearly always binding too strongly. Other functionals' values weren't checked against measurements. Levels in wide-gap oxides and nitrides are probably less sure, since they move with the share of exact exchange. The large cell moved about 95% of r²SCAN's levels and bindings by 0.09 eV or less, though it tends to move a layered host's further. Searching 61 defects again, with three times the random moves, found a lower state in HSE06 for 5 of them, by 0.2 to 0.5 eV, and at 7 of 183 stable charges.", "definitions": "Each charge has the lowest sites, shape and spin that were found for it, so a level may join states on unlike sites. Levels are thermodynamic. Stable charges, structures and unlabelled values are HSE06's. A level at or just beyond an edge is of a localised state, and may lie inside the real gap, above all where HSE06's is too narrow. Another functional's values are for the same charges, from its own valence band, and may lie outside its own gap. They're left out where no such state was obtained in it, or its lowest isn't counted. A state isn't counted if a carrier has over 30% of its weight spread on the far half of the atoms, so shallow, hydrogen-like levels are missing, and such a donor or acceptor shows as charged across the gap. Nor is one in which the host breaks down at an extreme charge, by joining its anions with more holes than the parts bring or by further atoms leaving their sites, though most that have a milder charge's shape do count, as do most pairs with v_O at +2. Such states weren't searched in full. A state's energy is its cell's less the perfect cell's, with its electrons exchanged at the valence band's top and no reservoir for its atoms. Its nearest atoms are in Å from its middle. An atom's moment is the spin in its share of the cell, which can be a neighbour's dangling bond's. A small v is a vacancy.", "notes_with_values_in_HSE06_unless_they_name_another_method": [], "band_gap_eV": {"HSE06": 1.51, "r2SCAN": 1.09}, "stable_charges_in_HSE06": [0], "charge_transition_levels": [], "states": [{"method": "HSE06", "charge": 0, "stable_for_fermi_levels_eV": [0.0, 1.51], "net_spin_μB": 0, "structure": "One O lies 0.52 Å from a 3-fold site of S, with 3 W at 2.06 Å.", "energy_eV": {"HSE06": 336.639}, "of_which_Kumagai_Oba_correction_eV": 0, "nearest_atoms": ["O 0.00 0.00 0.00", "W -1.52 -0.88 1.08", "W 1.52 -0.88 1.08", "W 0.00 1.75 1.08", "S 0.00 0.00 2.72", "S 1.54 2.68 -0.50", "S 3.09 0.00 -0.50", "S -3.09 0.00 -0.50", "S -1.55 -2.68 -0.50", "S 1.55 -2.68 -0.50", "S -1.55 2.68 -0.50"]}], "search": {"charges_tried": [-2, -1, 0, 1, 2], "r2SCAN_relaxations_in_the_small_cell": 138, "r2SCAN_relaxations_in_the_main_cell": 5, "HSE06_relaxations": 1}, "host_crystal": {"lattice": "measured (Schutte et al., Journal of Solid State Chemistry, 1987, doi:10.1016/0022-4596(87)90057-0), with the atoms relaxed in r²SCAN", "primitive_cell_Å": ["3.1530 0.0000 0.0000", "-1.5765 2.7306 0.0000", "0.0000 0.0000 12.3230"], "atoms_Å": ["W 0.0000 1.8204 3.0808", "W 1.5765 0.9102 9.2423", "S 0.0000 1.8204 7.6779", "S 1.5765 0.9102 4.6451", "S 1.5765 0.9102 1.5164", "S 0.0000 1.8204 10.8066"], "static_permittivity_in_r2SCAN_xx_yy_zz": [13.4, 13.4, 5.8], "supercells": {"small": {"atoms": 72, "nearest_image_Å": 10.9}, "main": {"atoms": 120, "nearest_image_Å": 12.6, "matrix": [[0, -4, 0], [1, 0, 1], [-5, -3, 0]], "k_point": [0.23, 0.27, 0.25]}, "large": {"atoms": 240, "nearest_image_Å": 17.6}}}, "run_times": ["search of many r²SCAN relaxations, four at a time, in the small cell, 5 runs (72 atoms): 325 to 1,029 s each on 16 vCPUs (AMD EPYC).", "r²SCAN relaxation, in the main cell, 6 runs: 48 to 100 s each on 8 vCPUs (AMD EPYC).", "HSE06 band edges, in the primitive cell (6 atoms): 13 s on 32 vCPUs (AMD EPYC).", "r²SCAN band edges, in the primitive cell, 2 runs (6 atoms): 6 to 11 s each on 32 vCPUs (AMD EPYC).", "HSE06 relaxation, in the main cell, 2 runs: 6 s each on one H100.", "r²SCAN relaxation, in the large cell, 2 runs: 4 to 5 s each on one H100."]}